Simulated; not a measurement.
{"material": "amorphous SiO₂/largely crystalline HfO₂ with an oxide layer of 75% Rb and 25% Nb", "family": "dipole layers between amorphous silica and largely crystalline hafnia", "design": {"dopant": "Nb", "codopant": "Rb", "share": 75}, "added_cations_1e14_per_cm2": {"Nb": 1.81, "Rb": 5.44}, "method": "Learned potentials made this structure. NEP89 quenched the two films, and PET-MAD relaxed them, and then, with every mass set to 25 u, melted the middle of the stack at 5000 K, held it at 3200 K for 4.5 ps, cooled it to 1400 K in 9 ps and then to 100 K, and relaxed it. r²SCAN at 500 eV (PAW, Γ point, dipole correction) then relaxed it for up to 12 steps, towards 0.12 eV/Å. Atoms tagged 0 stayed where the potentials put them, and those tagged 2 moved as one body. The undoped stacks' and crystalline oxides' values were calculated beforehand in the DFT code, with the same PAW files. A threshold shift is the vacuum step of a blank, which is the same stack with a layer of HfO₂, less this stack's.", "check_against_measurements": "This method missed its check: for six elements, differences between mean shifts were 0.32 V off, where 0.25 was allowed and predicting no change gives 0.44. That supports a large change's direction, and not its size. The other quantities are unchecked. No measured shift was compared for Nb. No measured shift was compared for Rb.", "limits": "There is no silicon channel, gate metal or fixed charge, and the layer was put at the interface by hand. The potentials have no explicit long-range electrostatics. PET-MAD's energies favour large dipoles more than r²SCAN's do, so it probably exaggerates differences between layers. The slab's free faces can set its gap. The melt's height is fixed by an assumed volume for each oxide, which the added thickness mostly repeats.", "note": "This is one small glass. Its step scatters from glass to glass by 0.6 to 1.2 V, depending on the layer, so only the mean of many is a prediction. A state's shares are as the DFT code divides it among the atoms, and another division would give other shares.", "zero_of_the_shifts": "The blank only adds HfO₂ to HfO₂, which should shift nothing, yet its vacuum step lies 0.26 ± 0.05 V from that of the stack with no layer, for an unknown cause. So the zero of these shifts is unsure by about that much, and those from the blank were mostly more negative than the measured ones.", "threshold_shift_of_all_cells_V": {"mean": -1.664, "standard_error": 0.115, "cells": 126, "mean_from_the_stack_with_no_layer": -1.396}, "r2SCAN": {"vacuum_step_hafnia_less_silica_eV": -1.143, "slab_gap_eV": 3.836, "highest_filled_state_shares": {"O": 0.94, "Si": 0.02, "Hf": 0.02, "Rb": 0.01, "Nb": 0.01}, "lowest_empty_state_shares": {"O": 0.53, "Si": 0.46, "Hf": 0.0, "Rb": 0.01, "Nb": 0.0}, "threshold_shift_V": 0.116, "largest_force_left_eV_per_angstrom": 0.103, "dopants": {"Nb": {"effective_coordination_number": 4.39, "oxygen_bond_angstrom": 1.901, "share_of_its_oxygens_on_Si": 0.11, "share_of_its_oxygens_on_Hf": 0.56}, "Rb": {"effective_coordination_number": 5.84, "oxygen_bond_angstrom": 3.017, "share_of_its_oxygens_on_Si": 0.56, "share_of_its_oxygens_on_Hf": 0.33}}, "Si_O_Si_bridges": 43, "oxygens_on_one_Si": 9, "O_O_bonds": 0}, "structure_from_the_learned_potentials": {"cell_angstrom": [10.5, 10.5, 30.0], "elements": "O Si O Si O O O O O O Si O Si O O O O Si O Si O O O Si O O Si O O O O Si Si Si O O Si O Si O O O O O O O Si Si Si O Si O Si Si O Si O O O O Si O Si Si O O O O O O Si O O Hf O O O O O O O Hf O O Hf O O Hf Hf Hf Hf O O O O O Hf O O O O O Hf O Hf Hf Hf O Hf O Hf Hf O O O Hf O Hf Hf O O O O Hf O O O O O O Hf O O Hf O O Hf O O Hf Hf O O O Rb Nb Rb Rb O O O Rb O O Rb O O O Rb Nb", "tags": "1000110001011011010110111001100111110001110011100010011110000100000001001121121222111222111222112121122121211221121121122122122221122211211222111111111111111111", "positions_angstrom": [[1.043, 1.699, 10.852], [8.499, 0.38, 6.673], [6.005, 5.307, 8.266], [9.253, 5.872, 7.208], [7.47, 2.128, 12.259], [6.905, 3.737, 10.247], [2.183, 1.842, 8.454], [8.112, 10.235, 8.117], [0.698, 2.908, 6.534], [6.415, 8.978, 9.616], [9.8, 2.844, 7.381], [9.118, 5.495, 10.927], [0.951, 2.54, 9.476], [5.594, 0.103, 7.647], [2.686, 3.735, 12.1], [9.199, 0.52, 11.133], [1.512, 9.627, 8.123], [6.417, 8.615, 11.188], [10.091, 1.973, 8.717], [10.249, 5.797, 9.833], [4.375, 4.194, 10.009], [7.318, 10.379, 5.661], [6.764, 1.02, 9.979], [4.023, 4.347, 11.615], [7.005, 9.936, 12.003], [7.854, 5.862, 6.376], [1.434, 7.113, 6.359], [0.783, 9.536, 11.422], [4.866, 8.458, 11.592], [1.994, 0.681, 6.094], [9.397, 4.352, 7.747], [1.567, 8.157, 11.181], [0.215, 0.57, 11.762], [4.816, 4.284, 19.66], [9.115, 6.75, 13.386], [7.246, 7.291, 11.548], [5.011, 2.874, 6.458], [5.503, 6.865, 6.158], [4.252, 7.87, 6.166], [0.679, 6.921, 10.583], [2.45, 7.742, 12.49], [2.736, 8.408, 10.075], [9.069, 6.907, 8.472], [4.816, 9.271, 5.45], [0.642, 4.281, 9.671], [4.31, 5.897, 12.128], [6.807, 3.566, 11.867], [2.5, 8.381, 8.514], [2.096, 2.129, 6.85], [8.59, 2.023, 6.651], [4.063, 7.432, 12.559], [5.71, 4.23, 5.877], [5.738, 3.947, 9.142], [8.282, 6.182, 12.186], [7.45, 4.818, 12.661], [7.643, 0.801, 11.341], [1.396, 5.947, 18.328], [1.685, 7.072, 7.979], [0.053, 6.23, 6.24], [9.991, 10.393, 6.367], [1.025, 9.971, 6.593], [5.262, 3.487, 12.352], [6.66, 10.376, 8.829], [6.28, 5.552, 6.665], [3.852, 8.416, 7.633], [5.303, 1.534, 5.576], [3.381, 3.003, 6.424], [5.571, 2.79, 8.003], [1.128, 8.597, 5.764], [6.183, 4.876, 18.966], [5.718, 0.02, 6.024], [2.946, 6.941, 5.673], [1.206, 2.603, 20.754], [8.252, 9.284, 19.17], [6.432, 9.171, 22.73], [9.169, 5.511, 18.591], [1.771, 6.094, 15.55], [6.43, 3.924, 22.731], [1.212, 8.653, 17.05], [8.182, 3.598, 24.542], [8.182, 8.849, 24.543], [4.68, 5.038, 23.025], [3.426, 4.861, 19.07], [1.188, 0.074, 20.863], [9.994, 1.507, 20.4], [9.931, 9.172, 22.727], [1.188, 1.156, 24.49], [8.18, 10.287, 23.017], [1.329, 3.961, 19.137], [2.824, 1.371, 20.276], [8.125, 3.87, 18.866], [9.934, 1.197, 22.536], [4.682, 1.156, 24.489], [2.928, 3.925, 22.732], [4.872, 2.691, 20.025], [10.033, 0.116, 18.965], [4.682, 10.286, 23.018], [2.864, 10.379, 18.961], [1.179, 3.596, 24.55], [1.148, 7.771, 20.609], [4.671, 7.688, 20.63], [6.431, 6.448, 22.54], [2.93, 7.702, 24.121], [8.062, 2.564, 20.415], [2.93, 2.449, 24.117], [6.703, 0.575, 16.949], [9.931, 2.451, 24.118], [3.007, 7.946, 18.857], [1.119, 9.201, 19.167], [1.177, 8.849, 24.544], [1.181, 5.036, 23.024], [9.827, 6.568, 20.267], [4.677, 0.105, 20.824], [2.934, 1.202, 22.529], [8.18, 0.06, 20.871], [2.833, 6.594, 20.365], [4.677, 3.596, 24.545], [6.516, 6.676, 20.42], [4.662, 9.213, 19.187], [9.934, 3.921, 22.731], [8.174, 1.159, 24.487], [1.151, 5.23, 20.82], [1.187, 6.408, 24.493], [1.18, 10.288, 23.016], [8.207, 7.79, 20.705], [2.936, 6.452, 22.537], [2.93, 9.176, 22.735], [9.931, 6.448, 22.54], [8.183, 6.408, 24.495], [8.133, 5.239, 20.855], [6.452, 1.374, 20.526], [6.429, 1.198, 22.531], [4.682, 8.845, 24.543], [6.432, 7.7, 24.122], [10.042, 3.0, 18.835], [6.466, 0.176, 18.974], [9.931, 7.704, 24.119], [4.808, 5.216, 20.993], [9.843, 8.081, 18.852], [6.429, 2.45, 24.115], [8.183, 5.038, 23.022], [4.681, 6.405, 24.499], [4.725, 7.739, 14.001], [4.039, 7.581, 16.472], [8.852, 9.468, 14.102], [4.634, 9.185, 15.396], [1.197, 0.883, 16.126], [4.888, 5.136, 15.063], [7.288, 2.491, 17.504], [6.484, 8.096, 18.9], [6.174, 10.346, 15.087], [0.572, 4.596, 13.305], [8.138, 9.829, 17.14], [4.933, 9.952, 17.227], [3.514, 1.002, 12.308], [2.464, 2.468, 18.589], [0.31, 0.878, 13.295], [3.282, 10.128, 14.823], [9.4, 6.88, 16.242], [2.236, 7.089, 16.96]]}, "structure_after_r2SCAN": {"cell_angstrom": [10.5, 10.5, 30.0], "elements": "O Si O Si O O O O O O Si O Si O O O O Si O Si O O O Si O O Si O O O O Si Si Si O O Si O Si O O O O O O O Si Si Si O Si O Si Si O Si O O O O Si O Si Si O O O O O O Si O O Hf O O O O O O O Hf O O Hf O O Hf Hf Hf Hf O O O O O Hf O O O O O Hf O Hf Hf Hf O Hf O Hf Hf O O O Hf O Hf Hf O O O O Hf O O O O O O Hf O O Hf O O Hf O O Hf Hf O O O Rb Nb Rb Rb O O O Rb O O Rb O O O Rb Nb", "tags": "1000110001011011010110111001100111110001110011100010011110000100000001001121121222111222111222112121122121211221121121122122122221122211211222111111111111111111", "positions_angstrom": [[1.041, 1.628, 10.845], [8.499, 0.38, 6.673], [6.005, 5.307, 8.266], [9.253, 5.872, 7.208], [7.502, 2.104, 12.247], [6.898, 3.733, 10.239], [2.183, 1.842, 8.454], [8.112, 10.235, 8.117], [0.698, 2.908, 6.534], [6.364, 8.997, 9.654], [9.8, 2.844, 7.381], [9.108, 5.424, 10.92], [0.957, 2.498, 9.482], [5.594, 0.103, 7.647], [2.677, 3.68, 12.169], [9.204, 0.451, 11.107], [1.512, 9.627, 8.123], [6.416, 8.592, 11.222], [10.091, 1.973, 8.717], [10.255, 5.731, 9.847], [4.322, 4.041, 9.94], [7.318, 10.379, 5.661], [6.787, 1.01, 9.985], [3.987, 4.224, 11.535], [7.013, 9.913, 12.032], [7.854, 5.862, 6.376], [1.434, 7.113, 6.359], [0.798, 9.455, 11.447], [4.9, 8.401, 11.748], [1.994, 0.681, 6.094], [9.397, 4.352, 7.747], [1.577, 8.076, 11.175], [0.211, 0.485, 11.749], [4.45, 3.259, 19.852], [9.1, 6.626, 13.39], [7.276, 7.267, 11.521], [5.011, 2.874, 6.458], [5.503, 6.865, 6.158], [4.252, 7.87, 6.166], [0.683, 6.864, 10.557], [2.46, 7.608, 12.455], [2.743, 8.381, 10.075], [9.069, 6.907, 8.472], [4.816, 9.271, 5.45], [0.656, 4.229, 9.686], [4.312, 5.803, 11.843], [6.783, 3.516, 11.849], [2.5, 8.381, 8.514], [2.096, 2.129, 6.85], [8.59, 2.023, 6.651], [4.059, 7.239, 12.509], [5.71, 4.23, 5.877], [5.738, 3.947, 9.142], [8.263, 6.118, 12.172], [7.397, 4.776, 12.639], [7.658, 0.759, 11.343], [1.069, 4.892, 18.381], [1.685, 7.072, 7.979], [0.053, 6.23, 6.24], [9.991, 10.393, 6.367], [1.025, 9.971, 6.593], [5.23, 3.377, 12.287], [6.66, 10.376, 8.829], [6.28, 5.552, 6.665], [3.852, 8.416, 7.633], [5.303, 1.534, 5.576], [3.381, 3.003, 6.424], [5.571, 2.79, 8.003], [1.128, 8.597, 5.764], [5.813, 3.857, 19.166], [5.718, 0.02, 6.024], [2.946, 6.941, 5.673], [0.846, 1.59, 20.935], [7.859, 8.262, 19.366], [6.055, 8.141, 22.91], [8.864, 4.495, 18.783], [1.227, 5.25, 15.62], [6.053, 2.894, 22.912], [0.767, 7.732, 17.252], [7.806, 2.568, 24.723], [7.805, 7.82, 24.724], [4.303, 4.009, 23.205], [3.044, 3.817, 19.294], [0.811, -0.943, 21.043], [9.624, 0.495, 20.594], [9.554, 8.142, 22.907], [0.812, 0.126, 24.67], [7.804, 9.257, 23.197], [0.945, 2.961, 19.302], [2.456, 0.354, 20.46], [7.784, 2.879, 19.108], [9.557, 0.168, 22.716], [4.306, 0.126, 24.67], [2.551, 2.895, 22.912], [4.5, 1.674, 20.232], [9.652, -0.896, 19.159], [4.305, 9.256, 23.198], [2.489, 9.344, 19.151], [0.802, 2.566, 24.73], [0.811, 6.746, 20.762], [4.286, 6.687, 20.821], [6.054, 5.418, 22.721], [2.554, 6.672, 24.302], [7.705, 1.548, 20.64], [2.554, 1.419, 24.297], [6.346, -0.39, 17.18], [9.554, 1.422, 24.298], [2.679, 6.875, 18.955], [0.725, 8.198, 19.358], [0.8, 7.819, 24.724], [0.804, 4.007, 23.205], [9.452, 5.557, 20.457], [4.301, -0.911, 21.009], [2.557, 0.172, 22.71], [7.804, -0.965, 21.057], [2.481, 5.574, 20.518], [4.3, 2.566, 24.726], [6.127, 5.654, 20.603], [4.286, 8.194, 19.373], [9.557, 2.891, 22.911], [7.797, 0.129, 24.668], [0.765, 4.225, 20.97], [0.81, 5.379, 24.674], [0.803, 9.258, 23.197], [7.81, 6.766, 20.893], [2.559, 5.422, 22.718], [2.553, 8.147, 22.915], [9.554, 5.418, 22.72], [7.806, 5.378, 24.676], [7.757, 4.214, 21.024], [6.093, 0.358, 20.714], [6.052, 0.169, 22.712], [4.305, 7.816, 24.724], [6.055, 6.67, 24.302], [9.668, 1.964, 19.025], [6.086, -0.87, 19.188], [9.554, 6.674, 24.3], [4.444, 4.204, 21.176], [9.461, 7.068, 19.062], [6.052, 1.421, 24.295], [7.806, 4.008, 23.203], [4.304, 5.376, 24.68], [4.589, 7.212, 14.023], [3.486, 6.764, 16.388], [8.819, 9.188, 14.181], [4.213, 8.446, 15.541], [0.935, 0.068, 16.556], [3.987, 4.529, 14.785], [6.93, 1.48, 17.804], [6.097, 7.048, 19.071], [5.769, 9.625, 15.298], [0.229, 3.946, 13.201], [7.751, 8.815, 17.329], [4.576, 8.965, 17.416], [3.402, 0.78, 12.647], [2.085, 1.446, 18.769], [0.292, 0.821, 13.279], [2.906, 9.471, 14.994], [8.853, 6.135, 16.334], [1.769, 6.167, 17.061]]}, "run_times": ["melt and quench of 2 cells with the learned potential PET-MAD, 64 runs (160 atoms): 2,134 to 6,205 s each on 4 vCPUs (AMD EPYC, Intel Xeon).", "r²SCAN relaxation, 126 runs (160 atoms): 122 to 906 s each on 16 vCPUs (AMD EPYC, Intel Xeon).", "HSE06 single point, 4 runs (160 atoms): 405 to 897 s each on 16 vCPUs (AMD EPYC, Intel Xeon)."]}